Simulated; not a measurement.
{"formula": "La2MgRuO6", "space_group": "R-3", "property": "surface energy and band edges", "of": {"face": "(1 0 -1 1)", "termination": "half a plane of Mg, with O at 0.82 Å beneath it as cut"}, "method": {"name": "r²SCAN on a slab", "program": "dft"}, "notes": ["The cut leaves half of one plane on each side, and a face that ends in a whole plane can have very different values.", "The cut breaks 15.0 La–O (2.41 to 2.79 Å) and 11.3 Mg–O (2.04 Å) bonds per nm², for the two new faces together.", "The slab is bare and stoichiometric. A learned potential (PET-OMat) chose its cut and starting positions, from which r²SCAN relaxed it.", "The remaining notes are on the crystal's structure and ground state.", "r²SCAN can choose the wrong magnetic order, or give one to a crystal that really has none."], "caution": "Some of these results are doubtful; see the notes after them.", "values": {"surface_energy_J_per_m2": null, "ionisation_energy_eV": null, "electron_affinity_eV": null}, "structure": {"cell": {"a": 5.667, "c": 13.215}, "sites": [["La", "6c", 0, 0, 0.2521], ["Mg", "3a", 0, 0, 0], ["Ru", "3b", 0, 0, 0.5], ["O", "18f", 0.0034, 0.4265, 0.2484]], "relaxed_in": "r²SCAN", "starting_structure": "a calculated one, made by putting other elements into a structure from the Materials Project or the Crystallography Open Database and relaxing it with the learned potential PET-OMat", "slab": {"atoms": 60, "thickness_A": 13.8, "surface_cell": {"a": 5.67, "b": 9.4, "gamma": 90.0}}}, "ground_state": {"method": "r²SCAN", "program": "dft", "energy_above_hull_meV_per_atom": 7, "magnetic_order": "ferromagnetic"}, "notes_on_the_results": {"notes": ["More than 3.5 Å below the face, neighbouring atoms move 0.5 Å against each other as the slab relaxes, so it may no longer be a piece of this crystal. So its figures are unreliable, and none is given as a value.", "The remaining notes are on the crystal's structure and ground state.", "The crystal lies 7 meV per atom above another structure of this formula, one from our own calculations in space group P2_1/c.", "Without a U, the gap in r²SCAN of a compound with moments on an open d shell can be several times too narrow.", "The ground state leaves out spin–orbit coupling, which is strong on Ru, and can change or remove the moments, and with them the order and any gap."], "on_the_method": {"known_error": "None applies, since it gives no value."}}, "run_times": {"this_property": ["The learned potential PET-OMat, first guess at the structure, which DFT may not use (10 atoms): 8 s on 4 vCPUs (AMD EPYC).", "The learned potential PET-OMat, screening and relaxations of candidate slabs, 3 runs (at most 96 atoms): from 1.8 min (1 face) to 3.9 min (13 faces) on 16 vCPUs, summing to 7.5 min.", "r²SCAN relaxation in a fixed cell, 14 runs (spin-polarised, cell with vacuum): from 41 s (30 atoms, 16 k-points, 10 steps) to 8.0 min (50 atoms, 49 k-points, 9 steps) on 16 vCPUs, summing to 46 min.", "r²SCAN single point, 24 runs (spin-polarised): from 15 s (10 atoms, 260 k-points) to 13 min (100 atoms, 60 k-points, cell with vacuum) on 16 vCPUs (AMD EPYC), summing to 49 min.", "r²SCAN single point, 2 runs (10 atoms, spin-polarised): 28 s (200 k-points) and 39 s (288 k-points) on 4 vCPUs (AMD EPYC).", "r²SCAN single point with band energies, 4 runs (spin-polarised, cell with vacuum): from 2.7 min (50 atoms, 100 k-points, bands at 14 k-points) to 8.2 min (100 atoms, 15 k-points, bands at 22 k-points) on 16 vCPUs, summing to 22 min.", "r²SCAN single point with band energies, 2 runs (10 atoms, bands at 1 k-point, spin-polarised): 9 s (4×4×4 k-mesh) and 13 s (162 k-points) on 4 vCPUs (AMD EPYC).", "HSE06 single point with band energies (10 atoms, 4×4×4 k-mesh, bands at 2 k-points, spin-polarised): 29 s on 16 vCPUs (AMD EPYC).", "HSE06 single point, 5 runs (spin-polarised, cell with vacuum): from 3.1 min (30 atoms, 16 k-points) to 16 min (60 atoms, 12 k-points) on 16 vCPUs (AMD EPYC), summing to 35 min.", "Together these used 43 vCPU-hours.", "These runs were for 6 cuts of its faces together."]}}